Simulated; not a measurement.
{"formula": "Rb3Al2H9", "space_group": "P6_3/mmc", "property": "elastic stiffness", "method": {"name": "r²SCAN, from the stresses under strains of about 1% with the atoms relaxed, at 0 K", "program": "dft", "known_error": "In our tests of r²SCAN on semiconductors and insulators without moments, the bulk modulus was typically 6% from the measured one (167 crystals), and the shear modulus 4%, mostly too high (57)."}, "notes": ["The constants are the independent ones, in Voigt's notation, with x along a and y in the plane of a and b.", "The first three moduli are a polycrystal's, as Hill's means of Reuss's and Voigt's bounds, and they give the sound speeds and the Debye temperature. The hydrostatic bulk modulus is a single crystal's, in the limit of zero pressure. The minimum conductivity is Cahill's estimate of what vibrations alone would carry in the same solid fully disordered, at high temperature, and isn't the crystal's.", "An elastically stable crystal can still have unstable vibrations.", "The remaining notes are on the crystal's structure and ground state.", "The gap in r²SCAN is typically 20 to 30% too narrow, by our tests."], "structure": {"cell": {"a": 5.937, "c": 14.445}, "sites": [["Rb", "2b", 0, 0, 0.25], ["Rb", "4f", "1/3", "2/3", 0.0797], ["Al", "4f", "1/3", "2/3", 0.6606], ["H", "6h", 0.5376, 0.0752, 0.25], ["H", "12k", 0.1907, 0.3814, 0.6039]], "relaxed_in": "r²SCAN", "starting_structure": "a calculated one from the Alexandria database"}, "values": {"bulk_modulus_GPa": 17.2, "shear_modulus_GPa": 10.6, "young_modulus_GPa": 26.4, "poisson_ratio": 0.24, "elastically_stable": true, "elastic_constants_GPa": {"C11": 32.8, "C12": 12.5, "C13": 7.2, "C33": 35.6, "C44": 9.4}, "density_g_per_cm3": 2.41, "hydrostatic_bulk_modulus_GPa": 17.2, "bulk_modulus_bounds_GPa": [17.2, 17.2], "shear_modulus_bounds_GPa": [10.4, 10.8], "universal_anisotropy_index": 0.16, "bulk_over_shear_modulus": 1.62, "young_moduli_along_x_y_z_GPa": [27.5, 27.5, 33.3], "linear_compressibilities_along_x_y_z_per_TPa": [18.8, 18.8, 20.5], "longitudinal_sound_speed_km_per_s": 3.61, "transverse_sound_speed_km_per_s": 2.1, "mean_sound_speed_km_per_s": 2.33, "debye_temperature_K": 276, "minimum_lattice_thermal_conductivity_W_per_m_K": 0.69}, "ground_state": {"method": "r²SCAN", "program": "dft", "energy_above_hull_meV_per_atom": 0, "magnetic_order": "none"}, "run_times": {"this_property": ["r²SCAN relaxation in a fixed cell for the elastic constants, 5 runs (28 atoms, 50 k-points): from 5 s (1 step) to 22 s (5 steps) on 16 vCPUs (Intel Xeon), summing to 73 s."]}}